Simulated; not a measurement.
{"formula": "MgCdZn2Te4", "space_group": "I-42m", "property": "lattice thermal conductivity", "of": {"temperature_K": 300}, "method": {"name": "the phonons' Boltzmann equation with three-phonon, four-phonon and isotope scattering, and wave-like tunnelling between branches, on forces from r²SCAN+rVV10", "program": "The DFT code, phono3py 4.13 and FourPhonon 1.3, with our own scripts for the force constants", "known_error": "In our test of r²SCAN near 300 K on 44 crystals that are bonded in three dimensions, it lay typically 13% above single crystals' measured values and 50% above polycrystals', and one in ten was off by a factor of 2."}, "notes": ["Mg and Cd are ordered here on sites with like surroundings, over which a real sample may mix them at random. The conductivity is the ordered model's. Scattering by disorder is left out, so the disordered alloy's may be several times lower, above all where it mixes unlike masses.", "The conductivity is a mean over directions, for the perfect lattice as it is at 0 K, whether or not that survives to this temperature.", "The force constants were fitted to the forces in 140 randomly displaced supercells, with Born charges found by perturbation theory with r²SCAN.", "The strongest bonds set the cubic forces' share, which says little of a loosely held atom.", "The carriers' medians are weighted by the heat that each mode carries, and that of the free path needn't be the product of the other two. These medians follow whichever modes still carry the heat, so more scattering can raise them.", "Branches are counted from the lowest at each wavevector.", "The phonons' mesh has 1,210 wavevectors, and a listed mode's share of the heat is that of all its equivalent wavevectors together. The modes nearest Γ also stand for the longer waves that the mesh misses, so their shares, and those of the lowest frequencies, depend on the mesh. The four-phonon rates are sampled at random, so the lifetime and share of a mode that is scattered mostly that way can be far off.", "Tunnelling between branches is in the conductivity, and is left out of the shares of the heat and of the medians.", "The grains' walls are taken to scatter every phonon. The values by axis within one grain have the bulk crystal's tunnelling.", "Wavevectors q are in the reciprocal axes of the conventional cell.", "The values leave out spin–orbit coupling.", "The remaining notes are on the crystal's structure and ground state.", "The gap in r²SCAN+rVV10 is typically 20 to 30% too narrow, by our tests.", "With spin–orbit coupling a gap in r²SCAN+rVV10 is usually too narrow, so it needn't be nearer the real one than the gap without."], "caution": "Some of these results are doubtful; see the notes after them.", "structure": {"cell": {"a": 6.249, "c": 12.684}, "sites": [["Mg", "2a", 0, 0, 0], ["Cd", "2b", 0, 0, 0.5], ["Zn", "4d", 0, 0.5, 0.25], ["Te", "8i", 0.2469, 0.2469, 0.134]], "relaxed_in": "r²SCAN+rVV10", "starting_structure": "a calculated one from the Alexandria database"}, "values": {"conductivity_W_per_m_K": 6.2, "conductivity_by_axis_W_per_m_K": {"a": 6.5, "b": 6.5, "c": 5.8}, "isotopically_pure_conductivity_W_per_m_K": 6.4, "conductivity_in_100_nm_grains_W_per_m_K": 2.8, "conductivity_by_axis_within_one_100_nm_grain_W_per_m_K": {"a": 3.0, "b": 3.0, "c": 2.4}, "frequency_below_which_heat_is_carried_in_100_nm_grains_cm-1": {"50%": 38, "90%": 91}, "percent_of_heat_by_the_lowest_three_branches_in_100_nm_grains": 58, "lattice_thermal_diffusivity_mm2_per_s": 4.9, "isochoric_heat_capacity_MJ_per_m3_K": 1.28, "heat_carriers": {"median_free_path_nm": 170, "median_speed_km_per_s": 1.8, "median_lifetime_ps": 91, "percent_of_heat_capacity_that_carries_half_the_heat": 0.87}, "frequency_below_which_heat_is_carried_cm-1": {"50%": 27, "90%": 67}, "percent_of_heat_by_frequency_cm-1": {"0 to 10": 7, "10 to 20": 23, "20 to 30": 27, "30 to 40": 20, "40 to 50": 5, "50 to 60": 5, "60 to 70": 4, "70 to 80": 2, "80 to 90": 2, "over 90": 5}, "percent_of_heat_by_branch": {"1": 30, "2": 27, "3": 22, "4": 2, "5": 2, "6": 3, "7 to 24": 14}, "modes_that_carry_the_most_heat": [{"branch": 3, "at": "q = (1/11, 0, 1/5)", "equivalent_wavevectors": 8, "frequency_cm-1": 26, "speed_km_per_s": 3.5, "lifetime_ps": 120, "percent_of_heat": 4.1}, {"branch": 3, "at": "q = (1/11, 0, 0)", "equivalent_wavevectors": 4, "frequency_cm-1": 16, "speed_km_per_s": 3.4, "lifetime_ps": 220, "percent_of_heat": 4.0}, {"branch": 1, "at": "q = (1/11, 0, 0)", "equivalent_wavevectors": 4, "frequency_cm-1": 10, "speed_km_per_s": 2.0, "lifetime_ps": 500, "percent_of_heat": 3.3}, {"branch": 3, "at": "q = (1/11, 1/11, 0)", "equivalent_wavevectors": 4, "frequency_cm-1": 25, "speed_km_per_s": 3.5, "lifetime_ps": 180, "percent_of_heat": 3.1}, {"branch": 2, "at": "q = (1/11, 0, 0)", "equivalent_wavevectors": 4, "frequency_cm-1": 10, "speed_km_per_s": 1.9, "lifetime_ps": 460, "percent_of_heat": 2.7}, {"branch": 3, "at": "q = (1/11, 1/11, 1/5)", "equivalent_wavevectors": 8, "frequency_cm-1": 33, "speed_km_per_s": 3.5, "lifetime_ps": 75, "percent_of_heat": 2.4}, {"branch": 3, "at": "q = (0, 0, 1/5)", "equivalent_wavevectors": 2, "frequency_cm-1": 18, "speed_km_per_s": 3.5, "lifetime_ps": 220, "percent_of_heat": 2.4}, {"branch": 1, "at": "q = (1/11, 0, 1/5)", "equivalent_wavevectors": 8, "frequency_cm-1": 10, "speed_km_per_s": 1.5, "lifetime_ps": 310, "percent_of_heat": 1.9}], "heat_capacity_weighted_anharmonic_linewidth_percent_of_frequency": 1.2, "cubic_forces_at_classical_thermal_displacements_percent_of_harmonic": 23, "four_phonon_percent_of_heat_carrying_phonons_scattering": 20, "tunnelling_percent_of_conductivity": 1}, "ground_state": {"method": "r²SCAN+rVV10", "program": "dft", "energy_above_hull_meV_per_atom": 17, "magnetic_order": "none"}, "notes_on_the_results": {"notes": ["The conductivity would be 28% higher without four-phonon scattering, and unchanged in the relaxation-time approximation.", "Our own correction for the longest sound waves, which phono3py's mesh samples poorly, gives 13% of the conductivity.", "Tunnelling isn't calculated again for the mean values without four-phonon scattering, with one isotope of each element and in grains, but is held at 0.09 W/(m K).", "By the fitted force constants, the lowest optical mode at Γ is 47 cm⁻¹, moving the atoms mostly perpendicular to c, with 49% of its kinetic energy on Te, 28% on Cd and 21% on Zn; and the lowest mode of the waves that double the cell, at q = (1/2, 1/2, 0), is 34 cm⁻¹, moving the atoms mostly perpendicular to c, with 56% of its kinetic energy on Te and 39% on Cd. Under 40 cm⁻¹ the fit can be off by tens of cm⁻¹, and can hide a weak instability.", "A separate calculation of its harmonic spectrum, by frozen waves, found no imaginary mode at its own wavevectors."]}, "run_times": {"this_property": ["Drawing of randomly displaced supercells: 1 s on 4 vCPUs (AMD EPYC).", "r²SCAN+rVV10 single point, 128 runs: from 9 s (24 atoms, 12 k-points) to 26 s (40 atoms, 16 k-points) on 16 vCPUs (AMD EPYC), summing to 31 min.", "r²SCAN+rVV10 single point, 16 runs (24 atoms, 9 k-points): 22 to 30 s each on 4 vCPUs (AMD EPYC), summing to 6.8 min.", "r²SCAN DFPT permittivity and Born charges with their ground state (8 atoms, 75 k-points, 6×6×6 k-mesh for the density and further k-points of its own for the field's response): 36 s on 16 vCPUs (AMD EPYC).", "phono3py and FourPhonon, phonon Boltzmann transport with three-phonon scattering and randomly sampled four-phonon processes, after a fit of force constants to given forces (8 atoms, 1,210 three-phonon q-points): 2.6 min on 16 vCPUs (Intel Xeon).", "Together these used 9.6 vCPU-hours."]}}